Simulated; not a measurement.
{"formula": "CoSn3", "space_group": "Cmce", "property": "relaxed structure and formation energy", "method": {"name": "r²SCAN", "program": "dft", "known_error": "On magnetic metals in our tests, it missed measured formation enthalpies by 0.08 eV per atom and volumes by 2% on average."}, "notes": ["A learned potential took the relaxation's first steps, and DFT finished it. No distortion of lower symmetry was looked for, except any that an order of spins or orbitals brings, so the crystal may be unstable against one.", "The values with spin–orbit coupling rest on a further run, with no atom moved and the spins started along c. All the others leave it out.", "The hull is built from a list of measured and predicted phases of these elements, in the same method. Most of those were relaxed by a learned potential and then loosely by DFT, which in a few left the potential's cell as it was.", "In our tests the cohesive energies of 22 transition metals missed by 0.4 eV per atom on average, and a compound carries its elements' errors in proportion.", "The states at the Fermi level are averaged over about 0.1 eV.", "A label such as Sn1 counts that element's sites, in the structure's order.", "The formation energy is relative to ferromagnetic fcc Co (lower in r²SCAN than its usual form) and grey Sn.", "r²SCAN puts the magnetic metals Cr, Fe and Co too low in energy beside many of their compounds, so one that has been made can seem unstable, most of all where that element is among its competing phases. In our tests, the formation energies of CoSb, Co₂P, Zr₂Co, HfCo₂, FeGe, FeSi and Cr₃Si lay about 0.1 to 0.2 eV per atom above measured ones, but those of Pt's alloys with Cr or Fe (CrPt₃, FePt, FePt₃ and Fe₃Pt) lay about as far below. r²SCAN puts grey tin, the reference for Sn, about 0.1 eV per atom too far below white tin, the metal (against the real difference in Mehl et al., arXiv:2010.07168). So a metal's formation energy can be about 0.1 eV too high for each Sn atom, as our fit to measured intermetallics also finds, with a wide scatter. That changes its energy above the hull only where elemental Sn is a competing phase.", "r²SCAN can give a metal moments that are too large, or that the real one lacks, and can choose the wrong order."], "values": {"formation_energy_eV_per_atom": 0.091, "energy_above_hull_meV_per_atom": 91, "cohesive_energy_eV_per_atom": 3.54, "band_gap_eV": 0.0, "states_at_fermi_level_per_eV_per_atom": 0.31, "unenhanced_sommerfeld_coefficient_mJ_per_K2_per_mol_of_atoms": 0.73, "density_g_per_cm3": 8.16, "volume_Å3_per_atom": 21.13, "magnetic_order": "antiferromagnetic", "kind_of_order_is_decided_in_this_method": true, "net_moment_μB_per_formula_unit": 0.0, "formation_energy_with_spin_orbit_eV_per_atom": 0.095, "band_gap_with_spin_orbit_eV": 0.0, "states_at_fermi_level_with_spin_orbit_per_eV_per_atom": 0.31, "dimensions_of_bonding": 3, "is_polar": false, "nearest_neighbours_Å": {"Co–Sn": 2.7}, "neighbours": {"Co": "8 Sn (4 at 2.70, 2 at 2.71 and 2 at 2.72 Å) and 1 Co at 2.72 Å", "Sn1": "4 Co (2 at 2.71 and 2 at 2.72 Å) and 7 Sn at 2.87 to 3.33 Å", "Sn2": "2 Co at 2.70 Å (110° apart) and 6 Sn at 2.97 to 3.19 Å"}, "lowest_mixture_of_other_formulas": [{"formula": "Sn", "share_of_atoms": 0.75}, {"formula": "Co", "share_of_atoms": 0.25}], "energy_above_that_mixture_meV_per_atom": 91}, "measured": ["Measured on CoSn3 (phase not stated): band gap 0 eV (metallic, no gap)."], "structure": {"cell": {"a": 17.208, "b": 6.259, "c": 6.277}, "sites": [["Co", "8d", 0.0789, 0, 0], ["Sn", "8f", 0, 0.162, 0.3386], ["Sn", "16g", 0.1652, 0.203, 0.7041]], "relaxed_in": "r²SCAN", "before_relaxation": {"source": "a calculated one from the Materials Project", "space_group": "Cmce", "cell": {"a": 16.972, "b": 6.239, "c": 6.246}, "sites": [["Co", "8d", 0.0798, 0, 0], ["Sn", "8f", 0, 0.1631, 0.3374], ["Sn", "16g", 0.1649, 0.1882, 0.6909]]}}, "notes_on_the_results": {"notes": ["An estimate puts this formula's other structure higher. It rests on a stored DFT result in the DFT code's r²SCAN."]}, "run_times": {"relaxation_and_ground_state": ["r²SCAN single point, 4 runs (16 atoms): from 17 s (120 k-points, light settings) to 57 s (36 k-points, spin-polarised) on 4 vCPUs (AMD EPYC), summing to 1.9 min.", "r²SCAN single point, 24 runs: from 11 s (16 atoms, 288 k-points) to 5.3 min (32 atoms, 72 k-points, spin-polarised, light settings) on 16 vCPUs, summing to 42 min.", "r²SCAN relaxation, 3 runs (spin-polarised): from 2.0 min (16 atoms, 120 k-points, 7 steps) to 8.0 min (32 atoms, 60 k-points, 8 steps) on 16 vCPUs, summing to 16 min.", "r²SCAN single point with band energies (32 atoms, 144 k-points, bands at 102 k-points, spin-polarised): 4.4 min on 16 vCPUs (AMD EPYC).", "r²SCAN single point with density of states (32 atoms, 36 k-points, 288-point k-mesh for the density of states, spin-polarised): 67 s on 16 vCPUs (AMD EPYC).", "r²SCAN+SOC single point with density of states (32 atoms, 36 k-points, 288-point k-mesh for the density of states): 35 min on 16 vCPUs (AMD EPYC).", "Together these used 26 vCPU-hours."]}}